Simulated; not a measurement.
{"formula": "K4Si23", "space_group": "Pm-3n", "property": "formation and cohesive energy", "units": {"formation energy": "eV per atom", "cohesive energy": "eV per atom"}, "notes": ["These energies are for 0 K, without zero-point motion, and without spin–orbit coupling unless their method names it.", "The starting structure is a calculated one from the Materials Project, with 54 atoms in the primitive cell.", "A method without structure_from relaxed the crystal itself. Its time sums all of its runs on this crystal, with any search of magnetic orders. A method with structure_from starts from that ground state, whose runs its time leaves out, and so does one with relaxed_again_from, which then relaxes the crystal by its own method. Runs on elements and free atoms, which many crystals share, are mostly left out too. Machines differ, so like runs' times can differ severalfold. K-points are counted before symmetry."], "calculated": {"the local density approximation": [{"method": "LDA", "program": "our DFT code", "notes": ["Its PAW files were made for PBE, and in tests two programs' LDA formation energies typically differed by 0.01 eV per atom, and by 0.02 in oxides."], "values": {"formation energy": -0.073}, "vCPU_hours": 0.45, "longest_run": "Our DFT code, LDA single point with band energies (54 atoms, 54 k-points, bands at 19 k-points): 26 s on 16 vCPUs (Intel Xeon)"}], "GGAs": [{"method": "AM05", "program": "VASP 6.6.1", "values": {"formation energy": -0.043}}, {"method": "BLYP", "program": "our DFT code", "values": {"formation energy": 0.036}, "vCPU_hours": 0.37, "longest_run": "Our DFT code, BLYP single point (54 atoms, 32 k-points, light settings): 29 s on 4 vCPUs (Intel Xeon)"}, {"method": "PBE", "program": "our DFT code", "values": {"formation energy": -0.019}, "vCPU_hours": 0.39, "longest_run": "Our DFT code, PBE single point (54 atoms, 32 k-points, light settings): 28 s on 4 vCPUs (Intel Xeon)"}, {"method": "PBEsol", "program": "our DFT code", "values": {"formation energy": -0.055}, "vCPU_hours": 0.38, "longest_run": "Our DFT code, PBEsol single point (54 atoms, 32 k-points, light settings): 29 s on 4 vCPUs (Intel Xeon)"}, {"method": "revPBE", "program": "our DFT code", "values": {"formation energy": 0.002}, "vCPU_hours": 0.51, "longest_run": "Our DFT code, revPBE single point with band energies (54 atoms, 54 k-points, bands at 19 k-points): 54 s on 16 vCPUs (Intel Xeon)"}, {"method": "RPBE", "program": "our DFT code", "values": {"formation energy": 0.008}, "vCPU_hours": 0.34, "longest_run": "Our DFT code, RPBE single point (54 atoms, 32 k-points, light settings): 26 s on 4 vCPUs (Intel Xeon)"}], "GGAs with dispersion forces": [{"method": "BEEF-vdW", "program": "VASP 6.6.1", "values": {"formation energy": 0.01}}, {"method": "optB86b-vdW", "program": "VASP 6.6.1", "values": {"formation energy": -0.047}}, {"method": "optB88-vdW", "program": "VASP 6.6.1", "values": {"formation energy": -0.031}}, {"method": "PBE+D3", "program": "our DFT code", "values": {"formation energy": -0.058}, "vCPU_hours": 0.31, "longest_run": "Our DFT code, PBE+D3 single point (54 atoms, 32 k-points, light settings): 26 s on 4 vCPUs (Intel Xeon)"}, {"method": "rev-vdW-DF2", "program": "VASP 6.6.1", "values": {"formation energy": -0.036}}, {"method": "revPBE+D3", "program": "our DFT code", "values": {"formation energy": -0.065}, "vCPU_hours": 0.48, "longest_run": "Our DFT code, revPBE+D3 single point (54 atoms, 32 k-points, light settings): 27 s on 4 vCPUs (Intel Xeon)"}, {"method": "rVV10", "program": "VASP 6.6.1", "values": {"formation energy": -0.012}}, {"method": "vdW-DF-cx", "program": "VASP 6.6.1", "values": {"formation energy": -0.053}}, {"method": "vdW-DF2", "program": "VASP 6.6.1", "values": {"formation energy": 0.04}}, {"method": "vdW-DF3-opt2", "program": "VASP 6.6.1", "values": {"formation energy": -0.041}}], "meta-GGAs": [{"method": "LAK", "program": "VASP 6.6.1", "values": {"formation energy": 0.027}}, {"method": "MS2", "program": "VASP 6.6.1", "values": {"formation energy": 0.014}}, {"method": "revTPSS", "program": "VASP 6.6.1", "notes": ["In our tests this functional took one or more elements, which it isn't run on, to energies that seem too low by over 0.1 eV per atom. A compound could do the same."], "values": {"formation energy": -0.049}}, {"method": "r²SCAN", "program": "our DFT code", "values": {"formation energy": -0.031, "cohesive energy": 4.13}, "vCPU_hours": 0.51, "longest_run": "Our DFT code, r²SCAN single point with band energies (54 atoms, 54 k-points, bands at 19 k-points): 27 s on 16 vCPUs (Intel Xeon)"}, {"method": "r²SCAN", "program": "VASP 6.6.1", "values": {"formation energy": -0.029, "cohesive energy": 4.13}}, {"method": "r²SCAN+D3", "program": "our DFT code", "values": {"formation energy": -0.049}, "vCPU_hours": 0.7, "longest_run": "Our DFT code, r²SCAN+D3 single point with band energies (54 atoms, 54 k-points, bands at 19 k-points): 58 s on 16 vCPUs (Intel Xeon)"}, {"method": "r²SCAN+D4", "program": "our DFT code", "values": {"formation energy": -0.03}, "vCPU_hours": 0.62, "longest_run": "Our DFT code, r²SCAN+D4 single point with band energies (54 atoms, 54 k-points, bands at 19 k-points): 36 s on 16 vCPUs (Intel Xeon)"}, {"method": "r²SCAN+rVV10", "program": "our DFT code", "values": {"formation energy": -0.045, "cohesive energy": 4.29}, "vCPU_hours": 0.53, "longest_run": "Our DFT code, r²SCAN+rVV10 single point with band energies (54 atoms, 54 k-points, bands at 19 k-points): 23 s on 16 vCPUs (Intel Xeon)"}, {"method": "SCAN", "program": "VASP 6.6.1", "values": {"formation energy": -0.02}}], "hybrid functionals": [{"method": "B3LYP", "program": "our DFT code", "values": {"formation energy": 0.07}, "vCPU_hours": 5.0, "longest_run": "Our DFT code, B3LYP relaxation (54 atoms, 3×3×3 k-mesh, 4 steps): 8.8 min on 32 vCPUs (AMD EPYC)"}, {"method": "HSE06", "program": "our DFT code", "values": {"formation energy": 0.012}, "vCPU_hours": 3.4, "longest_run": "Our DFT code, HSE06 relaxation (54 atoms, 3×3×3 k-mesh, 3 steps): 5.8 min on 32 vCPUs (AMD EPYC)"}, {"method": "HSE06+D3", "program": "our DFT code", "values": {"formation energy": -0.044}, "vCPU_hours": 2.8, "longest_run": "Our DFT code, HSE06+D3 relaxation (54 atoms, 3×3×3 k-mesh, 4 steps): 4.7 min on 32 vCPUs (AMD EPYC)"}, {"method": "HSEsol", "program": "our DFT code", "values": {"formation energy": -0.011}, "vCPU_hours": 3.4, "longest_run": "Our DFT code, HSEsol relaxation (54 atoms, 3×3×3 k-mesh, 4 steps): 5.7 min on 32 vCPUs (AMD EPYC)"}, {"method": "PBE0", "program": "our DFT code", "values": {"formation energy": 0.025}, "vCPU_hours": 3.5, "longest_run": "Our DFT code, PBE0 relaxation (54 atoms, 3×3×3 k-mesh, 3 steps): 5.9 min on 32 vCPUs (AMD EPYC)"}, {"method": "r²SCAN0", "program": "our DFT code", "values": {"formation energy": 0.013}, "vCPU_hours": 5.3, "longest_run": "Our DFT code, r²SCAN0 relaxation (54 atoms, 3×3×3 k-mesh, 4 steps): 9.4 min on 32 vCPUs (AMD EPYC)"}, {"method": "r²SCANh", "program": "our DFT code", "values": {"formation energy": -0.013}, "vCPU_hours": 2.9, "longest_run": "Our DFT code, r²SCANh relaxation (54 atoms, 3×3×3 k-mesh, 3 steps): 4.9 min on 32 vCPUs (AMD EPYC)"}]}, "without_a_value": [{"methods": ["OFR2 in VASP"], "why": "Our set-up doesn't run it."}]}